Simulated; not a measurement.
{"formula": "Ru2Ge3", "space_group": "Pbcn", "property": "point defect", "of": {"defect": "P on Ge's site", "site": ["Ge", "8d", 0.074, 0.2158, 0.9591]}, "method": {"name": "r²SCAN supercell at one k-point, searched from several starting structures in PBEsol, corrected for its size, and set against HSE06's band edges, with the energies of the states that are stable or nearly so from a larger supercell of 160 atoms", "program": "VASP 6.6.1, with our DFT code for the band edges and the permittivity, and pydefect 0.10.1 for the correction", "known_error": "Twenty donors' levels were 0.15 eV from measured ones on average, but the seven deeper than 0.1 eV were 0.4 off and the worst 1.4; formation energies were 0.5 eV off for Schottky and Frenkel pairs, nearly all in halides, and a like calculation of neutral oxygen vacancies was 0.8 eV off; those tests had no larger supercell."}, "notes": ["Only the nearest neighbours are listed, so longer bonds may be left out. An element's sites are numbered in the order in which the structure lists them.", "The remaining notes are on the crystal's structure and ground state.", "In an intermetallic compound, boride, carbide or silicide of a transition metal, the gap in r²SCAN can be too wide as well as too narrow."], "caution": "Some of these results are doubtful; see the notes after them.", "values": {"host_band_gap_eV": 0.87, "stable_charges": [1, 0], "transition_levels": [{"charges": "+1/0", "above_valence_band_eV": 0.86, "below_conduction_band_eV": 0.01, "kind": "shallow donor"}], "formation_energy_with_fermi_level_at_valence_band_top_eV": {"+1": 0.08, "0": 0.95}, "formation_energy_with_fermi_level_in_mid_gap_eV": 0.52, "growth_for_these_energies": {"favours_the_defect": "most", "chemical_potentials_from_elements_at_0_K_eV": {"P": -0.81, "Ge": -0.24}, "in_equilibrium_with": ["solid RuP from the Materials Project", "solid RuP₂ from the Materials Project"]}}, "structure": {"cell": {"a": 11.462, "b": 9.248, "c": 5.726}, "sites": [["Ru", "4c", 0, 0.0434, 0.25], ["Ru", "4c", 0, 0.5741, 0.25], ["Ru", "8d", 0.2462, 0.1877, 0.2414], ["Ge", "8d", 0.074, 0.2158, 0.9591], ["Ge", "8d", 0.1344, 0.3989, 0.4025], ["Ge", "8d", 0.1749, 0.0666, 0.5878]], "relaxed_in": "r²SCAN", "starting_structure": "a calculated one from the Materials Project"}, "ground_state": {"method": "r²SCAN", "program": "our DFT code", "energy_above_hull_meV_per_atom": 0, "magnetic_order": "none"}, "notes_on_the_results": {"notes": ["Charges from +1 to −1 were calculated, in a supercell of 80 atoms whose images lie 10.9 Å apart. There, at one mean-value k-point, away from Γ, VASP relaxed 51 defect structures with PBEsol, and then, with r²SCAN, the best at each charge that the defect held. A relaxation stops, often at its first step in the second functional, once it is predicted to gain under 4 meV more in the first or 8 meV in the second, and that gain is counted. One that runs out of steps may have up to 50 meV left. The size correction (after Kumagai and Oba) uses a static permittivity of 57 to 106 by axis, from our DFT code's perturbation theory with r²SCAN. That functional gives this crystal a direct gap of only 0.53 eV, so the permittivity is a rough one, from a coarse k-mesh that avoids the points of high symmetry. Each of three sites of Ge had its own search through the charges. The numbers here are for the site Ge1, on which the defect costs least in r²SCAN, to within 0.05 eV, at a charge of +1.", "Aligned by the mean electrostatic potential, HSE06's valence-band top lies 0.12 eV below r²SCAN's, and its conduction-band bottom 0.21 eV above r²SCAN's, whose gap is 0.54 eV with the supercell's settings. Unless it is said below, a deep level stays put while those edges move, so its depth changes by that edge's shift.", "With r²SCAN, VASP also relaxed the states that are stable or nearly so in a larger supercell, of 160 atoms whose images lie 14.7 Å apart, and corrected them likewise. That changed their energies by +0.01 eV at +1. The results include those changes, while the structures and any other state's energy are the first cell's. Counting from the valence-band top, the first cell alone gave (+1/0) shallow, under 0.01 eV from the conduction-band bottom by a hydrogen-like model.", "The level (+1/0) is shallow: no deeper state of its electron was found by a search that began in PBEsol, and a hydrogen-like model with a calculated band mass of 2 free-electron masses binds it by under 0.01 eV.", "At a charge of +1, it has 5 Ru at 2.36 to 2.65 Å and 3 Ge at 2.72 to 2.92 Å, where Ge had 5 Ru at 2.44 to 2.81 Å and 3 Ge at 2.79 to 2.95 Å.", "This method can miss carriers that trap themselves on low-spin Co in its oxides, so it may miss one on Ru here, and a shallow level may in truth be deep. At a charge of −1 the extra electrons spread widely from each of the search's usual starting structures that settled in PBEsol, whose conduction band lies too low. So four distorted starting structures were relaxed again at a k-point where that band lies 0.10 eV higher. None gave a settled structure with those electrons localised in the gap. A DX centre isn't ruled out.", "The levels on the other sites are only for information, and are from r²SCAN's energies in the first supercell, counted from HSE06's valence-band top. On Ge2 it costs 0.05 eV more in mid-gap, and has (+1/0) shallow, under 0.01 eV from the conduction-band bottom by a hydrogen-like model. On Ge3 it costs 0.07 eV more in mid-gap, and has (+1/0) shallow, under 0.01 eV from the conduction-band bottom by a hydrogen-like model."]}, "run_times": {"this_property": ["Our DFT code, r²SCAN single point (40 atoms, 16 k-points): 32 s on 4 vCPUs (AMD EPYC).", "Our DFT code, HSE06 single point with band energies (40 atoms, 16 k-points, bands at 4 k-points): 6.2 min on 32 vCPUs (AMD EPYC).", "Our DFT code, r²SCAN single point with band energies (40 atoms, 32 k-points, bands at 4 k-points): 18 s on 16 vCPUs (AMD EPYC).", "Our DFT code, r²SCAN DFPT permittivity and Born charges with their ground state (40 atoms, 16 k-points): 25 min on 16 vCPUs (AMD EPYC).", "Our DFT code, r²SCAN DFPT Γ-point phonons with their ground state (40 atoms, 16 k-points): 6.5 h on 16 vCPUs (AMD EPYC).", "pydefect, finite-size charge corrections, 49 runs: 2 to 3 s each on 4 vCPUs, summing to 1.7 min.", "Its runs, timed or not, include those on the perfect crystal, and any on an element, but not those behind its hull of competing phases."]}}